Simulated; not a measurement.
{"formula": "AgGaS2", "space_group": "I-42d", "property": "point defect", "of": {"defect": "Si on Ga's site"}, "method": {"name": "HSE06 supercell at one k-point, with the atoms relaxed from where r²SCAN left them after a search in PBEsol, and corrected for its size, with r²SCAN's changes of energy in a larger supercell of 96 atoms", "program": "VASP 6.6.1, with our DFT code for the band gap and the permittivities, and pydefect 0.10.1 for the correction", "known_error": "Twenty donors' levels were 0.13 eV from measured ones on average, but the eight deeper than 0.1 eV were 0.3 off and the worst 1.2; those tests had no larger supercell and no relaxation in the hybrid."}, "notes": ["Charges from +1 to −1 were calculated, in a supercell of 48 atoms whose images lie 10.5 Å apart. There, at one mean-value k-point, away from Γ, VASP relaxed 15 defect structures with PBEsol, and then, with r²SCAN, the best at each charge that the defect held. A relaxation stops, often at its first step in the second functional, once it is predicted to gain under 4 meV more in the first or 8 meV in the second, and that gain is counted. One that runs out of steps may have up to 50 meV left. The size correction (after Kumagai and Oba) uses a static permittivity of 9.0 to 9.1 by axis.", "Only the nearest neighbours are listed, so longer bonds may be left out.", "A shallow level's depth isn't the hybrid's own, since the model takes its mass and permittivity from the study in r²SCAN.", "The remaining notes are on the crystal's structure and ground state.", "r²SCAN puts Cu's and Ag's filled d levels too high, so such a compound's gap is typically 0.6 to 1.1 eV too narrow, and can close."], "caution": "Some of these results are doubtful; see the notes after them.", "values": {"host_band_gap_eV": 2.28, "stable_charges": [1, 0], "transition_levels": [{"charges": "+1/0", "above_valence_band_eV": 2.25, "below_conduction_band_eV": 0.03, "kind": "shallow donor"}]}, "structure": {"cell": {"a": 5.756, "c": 10.392}, "sites": [["Ag", "4a", 0, 0, 0], ["Ga", "4b", 0, 0, 0.5], ["S", "8d", 0.2893, 0.25, 0.125]], "relaxed_in": "r²SCAN", "starting_structure": "a calculated one from the Materials Project"}, "ground_state": {"method": "r²SCAN", "program": "our DFT code", "energy_above_hull_meV_per_atom": 0, "magnetic_order": "none"}, "notes_on_the_results": {"notes": ["VASP then relaxed the perfect cell and four of the defect's structures in HSE06, on the same lattice. The perfect cell's atoms moved by up to 0.01 Å, which gained 0.01 eV, and the defect's structures were given the same moves beforehand. The valence-band top is the perfect cell's highest level, moved by r²SCAN's step from its k-point to the true top. The gap of 2.28 eV is HSE06's by our DFT code on r²SCAN's structure, plus the 0.03 eV by which relaxing widened it at the cell's k-point.", "With r²SCAN, VASP also relaxed the states that are stable or nearly so in a larger supercell, of 96 atoms whose images lie 13.2 Å apart, and corrected them likewise. That changed their energies by +0.02 eV at +1. HSE06 wasn't run in that cell, and its energies at those charges are given the same changes.", "As the Fermi level rises through the gap, the defect's charge goes from +1 to 0. (+1/0) is shallow: no deeper state of its electron was found, and a hydrogen-like model with a calculated band mass of 0.19 free-electron masses binds it by roughly 0.032 eV. No negative state was found to be stable in the gap (though the crossing (+1/−1) lies only 0.27 eV inside the conduction band).", "Counting from the valence-band top, the study from r²SCAN's energies, in HSE06's gap of 2.25 eV on r²SCAN's structure, has (+1/0) shallow, about 0.032 eV from the conduction-band bottom by a hydrogen-like model.", "At a charge of +1, it has 4 S at 2.15 Å, where Ga had 4 S at 2.28 Å.", "At a charge of −1 it can rearrange, but the best such structure that was found misses being stable by 0.58 eV where it comes nearest: it has 3 S at 2.26 Å and 1 Ag at 2.65 Å, where Ga had 4 S at 2.28 Å (of which 1 S is now 3.68 Å away), and lies 1.5 Å off the site.", "The defect's own relaxation in HSE06 gained 0.01 eV at +1, 0.02 eV at 0 and 0.03 eV at −1.", "These further numbers aren't settled. Another state at a charge of 0 isn't counted, since some of the charge is in a band. If it is counted, then by HSE06's own states, at +1, 0 and −1, (+1/0) lies 0.50 eV inside the conduction band. The energy of so spread an electron depends on the cell. At its one k-point, the perfect crystal's lowest empty level lies 0.93 eV above the conduction-band bottom, and the electron gains up to 0.13 eV by exchange with itself.", "The remaining notes are on the crystal's structure and ground state.", "The crystal's relaxation began in space group Cc with 8 atoms in the primitive cell, and ended within 0.03 Å of the higher symmetry of space group I-42d."]}, "run_times": {"this_property": ["Our DFT code, r²SCAN single point, 2 runs (8 atoms): 5 s (60 k-points) and 11 s (245 k-points) on 4 vCPUs (AMD EPYC).", "Our DFT code, HSE06 single point with band energies (8 atoms, 60 k-points, bands at 5 k-points): 75 s on 16 vCPUs (AMD EPYC).", "Our DFT code, r²SCAN single point with band energies (8 atoms, 5×5×5 k-mesh, bands at 4 k-points): 12 s on 4 vCPUs (AMD EPYC).", "Our DFT code, r²SCAN DFPT Γ-point phonons, permittivity and Born charges with their ground state (8 atoms, 100 k-points, further k-points of its own for the field's response): 51 s on 16 vCPUs (AMD EPYC).", "pydefect, finite-size charge corrections, 23 runs: 2 to 3 s each on 4 vCPUs (AMD EPYC), summing to 59 s.", "Its runs, timed or not, include those on the perfect crystal, and the semilocal search for the defect's structures."]}}